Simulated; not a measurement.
{"formula": "Mo3RuBe8", "space_group": "P3m1", "property": "Mössbauer parameters", "of": {"nucleus": "99Ru"}, "method": {"name": "r²SCAN", "program": "dft", "known_error": "In our tests its isomer shifts missed 11 measured ones by 0.06 mm/s on average, of a range of 1.9."}, "notes": ["The parameters are for atoms at rest. Velocities are for the γ ray of 89.4 keV. The coupling is eQVzz, for the excited level's tabulated quadrupole moment Q of +231 mb (Stone, IAEA, INDC(NDS)-0833, 2021).", "The isomer shift is against Ru metal, from the density at the nucleus by a straight line that is fitted to the measured shifts of 11 sites. Four of those are complex ions, which we calculated in salts of our own choice. We haven't compared this nucleus's calculated couplings with measured ones."], "values": {"sites": {"Ru": {"isomer_shift_mm_per_s": -0.1, "quadrupole_coupling_mm_per_s": -0.11, "Vzz_1e21_V_per_m2": -1.44, "asymmetry": 0, "Vzz_axis": "along c (towards a neighbouring Mo)"}}}, "structure": {"cell": {"a": 4.403, "c": 7.206}, "sites": [["Mo", "1a", 0, 0, 0], ["Mo", "1a", 0, 0, 0.3743], ["Mo", "1b", "1/3", "2/3", 0.5016], ["Ru", "1b", "1/3", "2/3", 0.8736], ["Be", "1c", "2/3", "1/3", 0.4431], ["Be", "1c", "2/3", "1/3", 0.9392], ["Be", "3d", 0.4975, 0.5025, 0.1861], ["Be", "3d", 0.8362, 0.1638, 0.6913]], "relaxed_in": "r²SCAN", "starting_structure": "a guess, made by putting other elements into another crystal's structure, and relaxing or resizing it with learned potentials"}, "ground_state": {"method": "r²SCAN", "program": "dft", "energy_above_hull_meV_per_atom": 5, "magnetic_order": "none"}, "notes_on_the_results": {"notes": ["By Löwdin's projections, Ru's d orbitals hold 7.09 electrons, and dxy + dx²−y² − (dxz + dyz)/2 − dz² is −0.02, with z along the axis of Vzz. These counts move charge from anions to cations, so they compare only between sites with like neighbours, and to about 0.03 electron. A positive imbalance makes Vzz more positive, but uneven p orbitals, which aren't counted, often outweigh it."]}, "run_times": {"this_property": ["r²SCAN single point with electric field gradients (12 atoms, 1,944 k-points): 6 s on 16 vCPUs (AMD EPYC).", "r²SCAN single point with electric field gradients (12 atoms, 847 k-points): 12 s on 4 vCPUs (AMD EPYC).", "r²SCAN single point (12 atoms, 847 k-points): 14 s on 4 vCPUs (AMD EPYC).", "Together these used 3.3 vCPU-minutes."]}}